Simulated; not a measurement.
{"formula": "Co2PdNb4Se12", "space_group": "C2/m", "property": "plasma frequency and Fermi velocity", "method": {"name": "r²SCAN+rVV10", "program": "The DFT code and BoltzTraP2 26.3.1", "known_error": "In our tests on 28 metals, its plasma frequencies missed the measured ones by 13% in the median and were mostly too high, most of all in the magnets Fe and FeSn, at 1.7 and 2.6 times the measured."}, "caution": "Some of these results are doubtful; see the notes after them.", "structure": {"cell": {"a": 13.027, "b": 3.409, "c": 19.236, "beta": 108.44}, "sites": [["Co", "4i", 0.2287, 0, 0.2828], ["Pd", "2a", 0, 0, 0], ["Nb", "4i", 0.2579, 0, 0.5947], ["Nb", "4i", 0.3784, 0, 0.8503], ["Se", "4i", 0.0369, 0, 0.8831], ["Se", "4i", 0.1284, 0, 0.453], ["Se", "4i", 0.1926, 0, 0.0733], ["Se", "4i", 0.1868, 0, 0.7648], ["Se", "4i", 0.378, 0, 0.3902], ["Se", "4i", 0.4019, 0, 0.7193]], "relaxed_in": "r²SCAN+rVV10", "starting_structure": "a calculated one from the Materials Project"}, "values": {"plasma_frequency_eV": null, "rms_fermi_velocity_1e5_m_per_s": null, "resistivity_times_mean_free_path_1e-16_ohm_m2": null}, "ground_state": {"method": "r²SCAN+rVV10", "program": "dft", "energy_above_hull_meV_per_atom": 0, "magnetic_order": "none"}, "notes_on_the_results": {"notes": ["The sums over the Fermi surface are at 300 K, without spin–orbit coupling. The plasma frequency is Drude's, unscreened. All electrons are taken to have one mean free path λ, which isn't calculated. Correlations that make electrons heavier are left out. The figures below failed a check, so they are only a guide, and aren't given as values.", "The plasma frequency is 1.72 eV along b, 0.31 at 8° from the normal to the bc plane and 0.22 at 8° from c, with a root mean square of 1.02. The root-mean-square velocity is 2.82 × 10⁵ m/s.", "The resistivity times λ is 60.8 × 10⁻¹⁶ Ω m² along b, 848 at 9° from a and 1800 at 9° from the normal to the ab plane, with a harmonic mean of 165. A product of over 999 isn't given as a value, since it is only rough, and the k-mesh's noise can make it far too low.", "These figures aren't settled: between the two densest k-meshes that were used, the lowest, the middle and the highest plasma frequency differ by 0.00, 0.04 and 0.14 eV, and their root mean square by 7%.", "These figures fail our check of the slopes at some points, where the interpolated ones are about 7% too shallow.", "The remaining notes are on the crystal's structure and ground state.", "The ground state's bands, in r²SCAN+rVV10, touch or overlap only slightly, and that functional can close a real gap."]}, "run_times": {"this_property": ["r²SCAN+rVV10 single point with band energies, 25 runs (19 atoms, 144 k-points): from 22 s (bands at 62 k-points) to 1.9 min (bands at 852 k-points) on 16 vCPUs (AMD EPYC), summing to 33 min.", "BoltzTraP2, band interpolation and Boltzmann transport, 4 runs (19 atoms): from 3 s (7 bands, 62 irreducible k-points) to 6 s (8 bands, 1,202 irreducible k-points) on 4 vCPUs (Intel Xeon), summing to 15 s.", "BoltzTraP2, band interpolation and Boltzmann transport, 2 runs (19 atoms, 8 bands): 34 s (3,282 irreducible k-points) and 3.8 min (9,362 irreducible k-points) on 32 vCPUs (AMD EPYC).", "Together these used 11 vCPU-hours."]}}